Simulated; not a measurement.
{"formula": "LiBa4Ta3O12", "space_group": "P6_3mc", "property": "relaxed structure and ground state", "method": {"name": "r²SCAN+D3", "program": "dft", "in_general": "The crystal is relaxed with density functional theory in a plane-wave PAW code, using r²SCAN+D3, with spin. That is r²SCAN, a meta-GGA functional, with the D3(BJ) correction for dispersion forces. DFT starts from a learned potential's guess (PET-MAD or PET-OMat) where that lies near the starting structure, and from the starting structure too where the guess goes far. A few collinear magnetic orders are tried wherever a moment survives, and the relaxation keeps the starting symmetry unless such an order lowers it. All this is at 0 K, for perfectly ordered crystals, without zero-point energy, spin–orbit coupling or a Hubbard U. D3 adds an attraction between pairs of atoms, whose strength goes by their elements and their numbers of neighbours. It is used with Becke–Johnson damping and without its three-body term. D4 has one, but its pair terms differ too, since they depend on charges and have other fitted numbers. In the binding between layers, chains or molecules, that difference outweighed the triples in about half of 38 crystals that we compared. For some elements the pairs' strength can change abruptly with the number of neighbours, which put steps of up to 75 meV per atom in the energies of their measured crystals as we scaled the cells. Such steps turned up with Cr, Mn, Fe, Co, Ni, Ge, Mo, Tc, Ru, Pd, In, Sn, W, Re, Tl and Pb, though seldom with some of them."}, "values": {"volume_Å3_per_atom": 13.79, "density_g_per_cm3": 7.77, "formation_energy_eV_per_atom": -3.294, "band_gap_eV": 3.71, "least_direct_gap_eV": 3.71, "magnetic_order": "none"}, "structure": {"cell": {"a": 5.779, "c": 19.07}, "sites": [["Li", "2a", 0, 0, 0.0236], ["Ba", "2a", 0, 0, 0.186], ["Ba", "2b", "1/3", "2/3", 0.0447], ["Ba", "2b", "1/3", "2/3", 0.442], ["Ba", "2b", "1/3", "2/3", 0.8201], ["Ta", "2a", 0, 0, 0.3799], ["Ta", "2b", "1/3", "2/3", 0.25], ["Ta", "2b", "1/3", "2/3", 0.6232], ["O", "6c", 0.1691, 0.8309, 0.3105], ["O", "6c", 0.1731, 0.8269, 0.5711], ["O", "6c", 0.1595, 0.8405, 0.932], ["O", "6c", 0.4989, 0.5011, 0.1925]], "relaxed_in": "r²SCAN+D3", "starting_structure": "a measured one from the Crystallography Open Database", "before_relaxation": {"space_group": "P6_3mc", "cell": {"a": 5.802, "c": 19.085}, "sites": [["Li", "2a", 0, 0, 0], ["Ba", "2a", 0, 0, 0.1875], ["Ba", "2b", "1/3", "2/3", 0.0625], ["Ba", "2b", "1/3", "2/3", 0.4375], ["Ba", "2b", "1/3", "2/3", 0.8125], ["Ta", "2a", 0, 0, 0.375], ["Ta", "2b", "1/3", "2/3", 0.25], ["Ta", "2b", "1/3", "2/3", 0.625], ["O", "6c", 0.1667, 0.8333, 0.3125], ["O", "6c", 0.1667, 0.8333, 0.5625], ["O", "6c", 0.1667, 0.8333, 0.9375], ["O", "6c", 0.5, 0.5, 0.1875]]}}, "measured": ["The calculation began from the structure of COD 1528754 (Negas et al., Journal of Solid State Chemistry, 1973)."], "notes_on_the_results": {"notes": ["Relaxed LiBa₄Ta₃O₁₂: space group P6_3mc, 40 atoms in the primitive cell, 13.79 Å³ per atom, 7.77 g/cm³", "Neighbours: Li has 6 O (3 at 1.96 and 3 at 2.37 Å) [LiO₆ octahedron, uneven bonds, angles 72 to 100°]. Ba1 and Ba4 have 12 O at 2.75 to 2.96 Å [BaO₁₂ cuboctahedron]. Ba2 has 12 O (3 at 2.77, 6 at 2.93 and 3 at 3.27 Å) [BaO₁₂ cuboctahedron]. Ba3 has 12 O (6 at 2.90, 3 at 2.94 and 3 at 3.00 Å) [BaO₁₂ anticuboctahedron]. Ta1 and Ta3 have 6 O (3 at 1.88 to 1.89 and 3 at 2.14 to 2.15 Å) [TaO₆ octahedron, uneven bonds, angles 86 to 95°]. Ta2 has 6 O (3 at 1.99 and 3 at 2.01 Å) [TaO₆ octahedron]. O1 and O4 have 2 Ta at 1.99 to 2.15 Å (175 to 177° apart) and 4 Ba at 2.89 to 3.27 Å. O2 has 1 Ta at 1.89 Å, 1 Li at 1.96 Å and 4 Ba (1 at 2.79, 2 at 2.93 and 1 at 2.94 Å). O3 has 1 Ta at 1.88 Å, 1 Li at 2.37 Å and 4 Ba (1 at 2.75, 1 at 2.77 and 2 at 2.90 Å). The shortest Li–Ta distance is 2.74 Å, Li–Ba 3.10 Å, Ba–Ta 3.45 Å and Ba–Ba 3.87 Å.", "DFT ends in this structure both from the starting structure and from a learned potential's guess.", "Formation energy: −3.294 eV per atom, from bcc Li (space group Im-3m), bcc Ba (space group Im-3m), bcc Ta (space group Im-3m) and O₂ molecules.", "Magnetism: no moments survive from a start with parallel spins.", "Band gap (r²SCAN+D3): 3.71 eV, direct, at Γ."]}, "run_times": {"this_calculation": ["The learned potential PET-MAD, first guess at the structure, which DFT may not use (40 atoms): 11 s on 4 vCPUs (Intel Xeon).", "r²SCAN+D3 single point, 3 runs (40 atoms): from 13 s (98 k-points) to 29 s (32 k-points, spin-polarised) on 16 vCPUs, summing to 70 s.", "r²SCAN+D3 relaxation, 2 runs (40 atoms, 7 steps): 15 s (32 k-points) and 16 s (16 k-points) on 16 vCPUs (AMD EPYC).", "r²SCAN+D3 single point with band energies (40 atoms, 32 k-points, bands at 40 k-points): 39 s on 16 vCPUs (AMD EPYC).", "r²SCAN+D3 single point with band energies (40 atoms, 32 k-points, bands at 4 k-points): 30 s on 4 vCPUs (AMD EPYC).", "s-dftd3, D3 dispersion energies at several volumes (40 atoms): 1 s on 4 vCPUs (Intel Xeon).", "Together these used 40 vCPU-minutes."]}}